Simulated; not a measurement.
{"formula": "ZnMnAl4Se8", "space_group": "C2", "property": "infrared spectrum", "method": {"name": "r²SCAN, from the harmonic vibrations at Γ and the Born charges, with those charges from Berry phases, and with the electronic permittivity in HSE06", "program": "dft", "known_error": "In our tests of r²SCAN on 200 measured infrared and Raman lines of 41 crystals, half of the frequencies were within 1.6% and nine in ten within 7%, soft ones worst, but no intensity was compared with a measurement; none of those tests was on a magnet."}, "notes": ["By symmetry, the optical modes are 18A + 21B, seen in both Raman and infrared spectra.", "Only a few kinds of bond are examined in naming a mode's motion, so it may also stretch others.", "The magnetic order has less symmetry than the atoms, and the modes are averaged over its domains, so any splitting that it causes is left out.", "The lines are at their harmonic, transverse frequencies. Stability away from Γ wasn't calculated. Intensities are areas, averaged over directions and for a mole of the formula as it's written. A relative one has the largest as 100. Brackets give the direction of the field that is absorbed. Only the main shares of the kinetic energy are given.", "The remaining notes are on the crystal's structure and ground state.", "r²SCAN can choose the wrong magnetic order, or give one to a crystal that really has none."], "caution": "Some of these results are doubtful; see the notes after them.", "values": {"infrared_active_lines": 39, "strongest_line_cm-1": 321, "its_intensity_km_per_mol": 1155, "total_intensity_km_per_mol": 4198, "highest_polar_longitudinal_frequency_cm-1": 399, "lines": [{"frequency_cm-1": 55, "symmetry": "A (∥ b)", "relative_intensity": 0, "raman_active": true, "kinetic_energy": "Se 66%"}, {"frequency_cm-1": 60, "symmetry": "B (⊥ b)", "relative_intensity": 0, "raman_active": true, "kinetic_energy": "Se 60%, Mn 18%, Zn 15%"}, {"frequency_cm-1": 67, "symmetry": "A (∥ b)", "relative_intensity": 0, "raman_active": true, "kinetic_energy": "Se 88%"}, {"frequency_cm-1": 68, "symmetry": "B (⊥ b)", "relative_intensity": 0, "raman_active": true, "kinetic_energy": "Se 57%, Mn 21%, Zn 18%"}, {"frequency_cm-1": 80, "symmetry": "B (⊥ b)", "relative_intensity": 0, "raman_active": true, "kinetic_energy": "Se 81%"}, {"frequency_cm-1": 81, "symmetry": "A (∥ b)", "relative_intensity": 0, "raman_active": true, "kinetic_energy": "Se 90%"}, {"frequency_cm-1": 82, "symmetry": "B (⊥ b)", "relative_intensity": 1, "raman_active": true, "kinetic_energy": "Se 71%, Zn 17%"}, {"frequency_cm-1": 82, "symmetry": "B (⊥ b)", "relative_intensity": 0, "raman_active": true, "kinetic_energy": "Se 72%, Zn 16%"}, {"frequency_cm-1": 101, "symmetry": "A (∥ b)", "relative_intensity": 0, "raman_active": true, "kinetic_energy": "Se 54%, Zn 32%"}, {"frequency_cm-1": 105, "symmetry": "A (∥ b)", "relative_intensity": 0, "raman_active": true, "kinetic_energy": "Se 60%, Mn 25%"}, {"frequency_cm-1": 112, "symmetry": "B (⊥ b)", "relative_intensity": 0, "raman_active": true, "kinetic_energy": "Se 86%"}, {"frequency_cm-1": 126, "symmetry": "B (⊥ b)", "relative_intensity": 0, "raman_active": true, "kinetic_energy": "Se 74%, Al 18%"}, {"frequency_cm-1": 126, "symmetry": "B (⊥ b)", "relative_intensity": 0, "raman_active": true, "kinetic_energy": "Se 74%, Al 18%"}, {"frequency_cm-1": 134, "symmetry": "A (∥ b)", "relative_intensity": 5, "raman_active": true, "kinetic_energy": "Se 87%"}, {"frequency_cm-1": 136, "symmetry": "A (∥ b)", "relative_intensity": 0, "raman_active": true, "kinetic_energy": "Se 100%"}, {"frequency_cm-1": 138, "symmetry": "B (⊥ b)", "relative_intensity": 0, "raman_active": true, "kinetic_energy": "Se 86%"}, {"frequency_cm-1": 167, "symmetry": "A (∥ b)", "relative_intensity": 0, "raman_active": true, "kinetic_energy": "Se 90%"}, {"frequency_cm-1": 184, "symmetry": "B (⊥ b)", "relative_intensity": 5, "raman_active": true, "kinetic_energy": "Se 57%, Zn 40%", "motion": "stretches Zn–Se"}, {"frequency_cm-1": 184, "symmetry": "A (∥ b)", "relative_intensity": 0, "raman_active": true, "kinetic_energy": "Se 100%"}, {"frequency_cm-1": 190, "symmetry": "B (⊥ b)", "relative_intensity": 10, "raman_active": true, "kinetic_energy": "Zn 50%, Se 49%", "motion": "stretches Zn–Se"}, {"frequency_cm-1": 195, "symmetry": "A (∥ b)", "relative_intensity": 0, "raman_active": true, "kinetic_energy": "Se 84%"}, {"frequency_cm-1": 198, "symmetry": "B (⊥ b)", "relative_intensity": 7, "raman_active": true, "kinetic_energy": "Se 80%"}, {"frequency_cm-1": 209, "symmetry": "A (∥ b)", "relative_intensity": 6, "raman_active": true, "kinetic_energy": "Se 69%, Zn 30%", "motion": "stretches Zn–Se"}, {"frequency_cm-1": 212, "symmetry": "A (∥ b)", "relative_intensity": 0, "raman_active": true, "kinetic_energy": "Se 100%"}, {"frequency_cm-1": 216, "symmetry": "B (⊥ b)", "relative_intensity": 9, "raman_active": true, "kinetic_energy": "Mn 61%, Se 39%"}, {"frequency_cm-1": 220, "symmetry": "B (⊥ b)", "relative_intensity": 7, "raman_active": true, "kinetic_energy": "Mn 55%, Se 44%"}, {"frequency_cm-1": 231, "symmetry": "A (∥ b)", "relative_intensity": 8, "raman_active": true, "kinetic_energy": "Se 52%, Mn 47%"}, {"frequency_cm-1": 319, "symmetry": "B (⊥ b)", "relative_intensity": 2, "raman_active": true, "kinetic_energy": "Al 74%, Se 26%", "motion": "stretches Al–Se"}, {"frequency_cm-1": 321, "symmetry": "A (∥ b)", "relative_intensity": 100, "raman_active": true, "kinetic_energy": "Al 74%, Se 26%", "motion": "stretches Al–Se"}, {"frequency_cm-1": 334, "symmetry": "B (⊥ b)", "relative_intensity": 46, "raman_active": true, "kinetic_energy": "Al 79%, Se 21%", "motion": "stretches Al–Se"}, {"frequency_cm-1": 334, "symmetry": "B (⊥ b)", "relative_intensity": 49, "raman_active": true, "kinetic_energy": "Al 79%, Se 21%", "motion": "stretches Al–Se"}, {"frequency_cm-1": 348, "symmetry": "A (∥ b)", "relative_intensity": 0, "raman_active": true, "kinetic_energy": "Al 78%, Se 22%", "motion": "stretches Al–Se"}, {"frequency_cm-1": 354, "symmetry": "B (⊥ b)", "relative_intensity": 4, "raman_active": true, "kinetic_energy": "Al 83%, Se 16%", "motion": "stretches Al–Se"}, {"frequency_cm-1": 364, "symmetry": "B (⊥ b)", "relative_intensity": 3, "raman_active": true, "kinetic_energy": "Al 88%", "motion": "stretches Al–Se"}, {"frequency_cm-1": 367, "symmetry": "B (⊥ b)", "relative_intensity": 49, "raman_active": true, "kinetic_energy": "Al 86%", "motion": "stretches Al–Se"}, {"frequency_cm-1": 368, "symmetry": "B (⊥ b)", "relative_intensity": 43, "raman_active": true, "kinetic_energy": "Al 86%", "motion": "stretches Al–Se"}, {"frequency_cm-1": 373, "symmetry": "A (∥ b)", "relative_intensity": 7, "raman_active": true, "kinetic_energy": "Al 88%", "motion": "stretches Al–Se"}, {"frequency_cm-1": 374, "symmetry": "A (∥ b)", "relative_intensity": 0, "raman_active": true, "kinetic_energy": "Al 83%, Se 16%", "motion": "stretches Al–Se"}, {"frequency_cm-1": 391, "symmetry": "A (∥ b)", "relative_intensity": 0, "raman_active": true, "kinetic_energy": "Al 89%", "motion": "stretches Al–Se"}]}, "structure": {"cell": {"a": 7.966, "b": 10.873, "c": 7.969, "beta": 89.98}, "sites": [["Zn", "2a", 0, 0, 0], ["Mn", "2b", 0, 0.5009, 0.5], ["Al", "2a", 0, 0.5012, 0], ["Al", "2b", 0, 0.9996, 0.5], ["Al", "4c", 0.2494, 0.7504, 0.247], ["Se", "4c", 0.0031, 0.1305, 0.2554], ["Se", "4c", 0.0057, 0.6341, 0.7608], ["Se", "4c", 0.2402, 0.8665, 0.5027], ["Se", "4c", 0.2437, 0.3704, 0.0057]], "relaxed_in": "r²SCAN", "starting_structure": "a guess, made by putting other elements into another crystal's structure, and relaxing or resizing it with learned potentials"}, "ground_state": {"method": "r²SCAN", "program": "dft", "energy_above_hull_meV_per_atom": 1, "magnetic_order": "antiferromagnetic"}, "notes_on_the_results": {"notes": ["Those differ slightly, which adds to the error of any difference between the runs, and can by itself fail a check.", "The field's k-mesh was a little too coarse. So HSE06's response is corrected by half of the change that PBEsol+U shows from that mesh to a converged one, since HSE06's electronic permittivity changed by about that share in our tests. Uncorrected, the mean electronic permittivity is 5.33. In our tests HSE06's electronic permittivity was 5% below the measured one in MnO, and 7 to 25% below PBEsol+U's in four oxides.", "The Born charges, as means over directions and each element's atoms, are 2.09 for Zn, 1.88 for Mn, 2.51 for Al and −1.75 for Se. A line's dipole needn't follow from the mean Born charges, since their principal values run from −2.33 to −0.94 for Se.", "The remaining notes are on the crystal's structure and ground state.", "Without a U, the gap in r²SCAN of a compound with moments on an open d shell can be several times too narrow."]}, "run_times": {"this_property": ["r²SCAN finite-difference Γ-point phonons with their ground state (28 atoms, 24 k-points, spin-polarised): 54 min on 16 vCPUs (Intel Xeon).", "r²SCAN single point with Berry-phase polarisation, 85 runs (28 atoms, 45 k-points, spin-polarised): 54 s to 3.5 min each on 16 vCPUs, summing to 2.5 h.", "HSE06 single point (28 atoms, 12 k-points, spin-polarised): 3.7 min on 16 vCPUs (Intel Xeon).", "HSE06 DFPT permittivity and Born charges with their ground state (28 atoms, 12 k-points, spin-polarised): 57 min on 32 vCPUs (AMD EPYC).", "PBEsol+U single point, 2 runs (28 atoms, spin-polarised): 24 s (16 k-points) and 95 s (60 k-points) on 16 vCPUs (Intel Xeon).", "PBEsol+U single point with band energies, 3 runs (28 atoms, 60 k-points, spin-polarised): from 2.1 min (bands at 30 k-points) to 3.0 min (bands at 79 k-points) on 16 vCPUs (Intel Xeon), summing to 7.4 min.", "PBEsol+U DFPT permittivity and Born charges with their ground state (28 atoms, 12 k-points, spin-polarised): 13 min on 16 vCPUs (Intel Xeon).", "PBEsol+U DFPT permittivity and Born charges with their ground state (28 atoms, 24 k-points, further k-points of its own for the field's response, spin-polarised): 8.8 min on 16 vCPUs (Intel Xeon).", "Together these used 94 vCPU-hours."]}}